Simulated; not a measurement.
{"formula": "FrPu2Cl6", "space_group": "C2/m", "property": "refractive index and optical absorption", "method": {"name": "r²SCAN+rVV10 by independent particles, moved to HSE06's gap, without excitons, local fields, phonons or spin–orbit coupling", "program": "dft", "known_error": "We have no test on magnets, and in our tests on 54 other crystals with direct gaps over 1.2 eV, it missed the refractive index measured below the gap by 3% on average."}, "notes": ["Spin–orbit coupling, which is left out, splits a partly filled f shell, and may change the gap and this spectrum markedly.", "The onsets share the error of HSE06's gap. We have no test on such magnets, and in our tests on four magnetic dioxides of actinides HSE06 missed the measured gap by 0.3 eV on average.", "Coordinates of k are in the reciprocal axes of the conventional cell.", "The remaining notes are on the crystal's structure and ground state.", "Nearly all the compounds of Fr from which the hull is built are copies of like elements' compounds, so a missing competing phase is likelier than usual.", "A partly filled 5f shell has several states in r²SCAN, and a calculation can end in one that is up to 0.1 eV per atom above the lowest, with another gap and another ranking of the magnetic orders. An order of the 5f electrons can distort a crystal far more here than it really does: in our tests it strained a cubic one by 3.5%.", "r²SCAN puts the filled 5f levels of plutonium too high and the empty ones too low, so the real gap may be much wider than r²SCAN's, as it was by 1.5 to 2 eV in our tests of three dioxides.", "r²SCAN+rVV10 can choose the wrong magnetic order, or give one to a crystal that really has none."], "caution": "Some of these results are doubtful; see the notes after them.", "values": {"refractive_index_at_long_wavelengths": 2.21, "electronic_permittivity": 5.21, "refractive_index_at_589_nm": 1.73, "refractive_index_at_589_nm_by_polarisation": {"along b": 1.58, "at 30° from a": 1.79, "at 31° from c": 1.82}, "birefringence_at_long_wavelengths": 1.3, "birefringence_at_589_nm": 0.236, "abbe_number": null, "onset_of_direct_absorption_at_1_per_μm_eV": 0.64, "onset_above_band_gap_eV": 0.01, "onset_of_direct_absorption_at_10_per_μm_eV": 0.66, "direct_absorption_at_589_nm_per_μm": 0.74, "efficiency_of_an_ideal_solar_cell_0.5_μm_thick_by_direct_absorption_percent": 15.3}, "structure": {"cell": {"a": 7.584, "b": 12.327, "c": 7.249, "beta": 91.02}, "sites": [["Fr", "2a", 0, 0, 0], ["Pu", "4h", 0, 0.3309, 0.5], ["Cl", "4i", 0.3777, 0, 0.2805], ["Cl", "8j", 0.2099, 0.1952, 0.7251]], "relaxed_in": "r²SCAN+rVV10", "starting_structure": "a guess, made by putting other elements into another crystal's structure, with its cell estimated from like compounds, by learned potentials and a fit to DFT's volumes"}, "ground_state": {"method": "r²SCAN+rVV10", "program": "dft", "energy_above_hull_meV_per_atom": 56, "magnetic_order": "ferromagnetic", "kind_of_order_is_decided_in_this_method": false}, "notes_on_the_results": {"notes": ["Every transition is moved up by 0.35 eV, which makes the least direct gap 0.64 eV, as in HSE06. That is also its band gap, to within 0.02 eV.", "The transition across r²SCAN+rVV10's least direct gap, at the zone-boundary point k = (0, 1, 0.5), is weak: its Kane energy 2|p|²/m is 0.05 eV, as a mean over polarisations. No transition at that point up to 3.0 eV higher has a mean Kane energy of 1 eV. But absorption is strong just above that gap, so the transition across the least direct gap doesn't describe the edge.", "Some polarisation reaches 1 per μm at 0.64 eV, but from 2.24 to 2.47 eV none does, and only at 2.52 eV do they all. The first polarisation lies along b and the last at 35° from a, 90° apart. In between, the strongest absorption falls back to 0.42 per μm, at 2.42 eV.", "Up to 8 eV, the mean ε₂, smoothed by 0.1 eV, has peaks of 8.2 at 0.7 eV, 1.1 at 3.2 eV and 3.3 at 7.8 eV.", "Light of 589 nm lies above the direct gap, so the index there is the real part of a complex one, which we haven't tested and which can change fast with the wavelength. The mean index rises by 0.2278 from 656 to 486 nm, for an Abbe number of 3.2, which doesn't count, since the crystal absorbs at or near those wavelengths.", "The mean indices, the absorption, its onsets and the efficiency are from n and k averaged over the three principal polarisations, whose permittivities are the eigenvalues of the complex tensor. The electronic permittivity is the mean of those eigenvalues in the static limit, and so needn't be the mean index squared. At 589 nm the three polarisations have indices of 1.58, 1.79 and 1.82, and coefficients 4πk/λ of 0.28, 1.8 and 0.12 per μm. The onsets that are given for single polarisations are for linear ones, which needn't be these. Where the polarisations differ much, a real film or powder can be far from their mean, depending on its grains' size and orientation.", "Sunlight (AM1.5G) offers 61.3 mA/cm² above the band gap of 0.63 eV, of which a film 500 nm thick on a mirror, with no reflection at its front, absorbs 47.4. With only the radiative loss of a perfect absorber with that gap, a film's efficiency would be 15.3%. That is as uncertain as the absorption near the edge.", "Part of the solar current comes from photon energies at which a polarisation has a negative ε₁, and a flat face would reflect over 90% of its light. Leaving those k out would lower the efficiency from 15.3 to 12.7%.", "The shift exceeds the gap that it corrects, so the strength of the absorption near the edge is uncertain. Where that absorption is strong, the index is uncertain too, even at long wavelengths. In a magnet one shift for all transitions is crude, and those within an ion's own shell, which colour many such crystals, are missing. With Pu, spin–orbit coupling could lower the edge by anything from almost nothing to about 1.2 eV, and no value from this spectrum is corrected for that. If p, d or f levels of Pu form a band edge, spin–orbit coupling mixes them, which can brighten a weak or forbidden transition, though not one that parity forbids, and can shrink the spread between polarisations. r²SCAN+rVV10 misplaces the f levels of Pu, so the transitions from or to them are unreliable.", "The remaining notes are on the crystal's structure and ground state.", "The crystal's relaxation began in space group P-31m with 9 atoms in the primitive cell, and didn't keep that symmetry.", "The ground state's moments on plutonium are the spins alone, without the orbital moments that spin–orbit coupling brings. The real moments on plutonium, and their order, may be quite different, or they may vanish.", "The magnetic order is undecided, since the lowest states are too close to rank with confidence."]}, "run_times": {"this_property": ["HSE06 single point with band energies, 3 runs (9 atoms, 3×3×3 k-mesh, spin-polarised): from 3.7 min (bands at 5 k-points) to 18 min (bands at 7 k-points) on 32 vCPUs (Intel Xeon), summing to 30 min.", "PBEsol+U single point, 2 runs (9 atoms, 8 k-points, spin-polarised): 12 to 23 s each on 4 vCPUs (Intel Xeon).", "PBEsol+U search for the lowest filling of the orbitals (9 atoms, 8 k-points, spin-polarised, light settings): 2.3 min on 4 vCPUs (Intel Xeon).", "r²SCAN+rVV10 single point with independent-particle optics, 2 runs (9 atoms, 5×5×5 k-mesh, spin-polarised): 86 s (1 k-point for the optics, 37 empty bands) and 6.6 min (82 empty bands, k·p interpolation between the k-points) on 16 vCPUs (Intel Xeon).", "Together these used 19 vCPU-hours."]}}